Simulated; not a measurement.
{"formula": "Au2GeS3", "space_group": "Cmc2_1", "property": "pair of antisites", "of": {"defect": "Au and Ge on each other's sites", "charge": 0}, "method": {"name": "r²SCAN+rVV10 supercell, relaxed in a fixed cell", "program": "dft", "known_error": "It wasn't checked against measurement; in our tests larger cells changed it by up to 0.52 eV, and may change it by more where the two atoms aren't neighbours or leave their sites."}, "notes": ["Two nearby atoms of unlike elements, from among Au and Ge, were exchanged in a supercell of 72 atoms that repeats every 11.5 Å, and all atoms were relaxed in the fixed cell.", "This functional tends to spread holes that may really be localised, with a distortion and a deep level, and no starting structure was made to localise a single one.", "Only the neutral defect was calculated, though in a crystal with a gap a charged one may cost less.", "The values leave out spin–orbit coupling."], "caution": "The crystal's structure or ground state is in some doubt; see the notes after the results.", "values": {"energy_to_exchange_two_nearby_atoms_eV": 2.3}, "structure": {"cell": {"a": 11.521, "b": 7.906, "c": 6.072}, "sites": [["Au", "8b", 0.138, 0.0065, 0], ["Ge", "4a", 0, 0.3608, 0.334], ["S", "4a", 0, 0.376, 0.707], ["S", "8b", 0.1629, 0.2192, 0.2584]], "relaxed_in": "r²SCAN+rVV10", "starting_structure": "a calculated one from the Alexandria database"}, "ground_state": {"method": "r²SCAN+rVV10", "program": "dft", "energy_above_hull_meV_per_atom": 49, "magnetic_order": "none"}, "notes_on_the_results": {"notes": ["The cheapest pair that stays exchanged is Au–Ge (3.81 Å), whose exchange takes 2.30 eV.", "The mean distance to the atoms that were nearest to each site goes from 2.32 to 2.49 Å with Ge on Au's site (2 S, which end at 2.37 to 2.61 Å) and from 2.24 to 2.47 Å with Au on Ge's site (4 S, which end at 2.32 to 2.74 Å). The distances that shorten by 0.4 Å or more, to under 3.6 Å, are 1 Au–Ge from 3.18 to 2.57 Å, 1 Au–Ge from 3.81 to 3.29 Å, 1 Ge–S from 3.77 to 2.95 Å, 1 Au–Ge from 4.40 to 3.58 Å, 1 Ge–S from 4.16 to 3.45 Å and 1 S–S from 3.97 to 3.54 Å. In all, 1 Ge, 1 Au and 1 S move by 0.7 to 1.1 Å.", "It has a moment of 0.21 μB. This cell's electrons don't divide between the spins in whole numbers, as a lone defect's would, so its moment is unsure. The crystal's gap in r²SCAN+rVV10 is 1.04 eV, and the swap leaves 2.0 holes in the valence band or near it. Electrons or holes crowd the band of so small a cell, and an estimate of that, 0.12 eV, has been taken off the energy. Even so, the swap's energy can lie 0.5 eV from a lone one's.", "A learned potential (PET-OMat) gave DFT its first guess, and found no other low minimum by pushing the atoms around this pair, leaving aside any in which it goes back. Au–Ge (3.46 Å) doesn't count, since on relaxing one of the two atoms goes back to its own site. But the exchange of Au–Ge (3.46 Å) then leaves another defect, with an atom of Au 2.9 Å from the nearest Au site. That takes only about 1.2 eV, on the relaxation's k-points and with no further check, so the crystal may disorder more easily than its swap suggests.", "The remaining notes are on the crystal's structure and ground state.", "Learned potentials relaxed some other structures of this formula and put them higher, and DFT didn't calculate them, so one may still be lower.", "At its size, the gap in r²SCAN+rVV10 is typically 20 to 40% too narrow, by our tests, and can be under half the real one."]}, "run_times": {"this_property": ["The learned potential PET-OMat, relaxations of a supercell with an antisite pair (72 atoms, 2 defect positions): 1.7 min on 16 vCPUs (AMD EPYC).", "r²SCAN+rVV10 relaxation in a fixed cell, 4 runs (72 atoms, 6 k-points): from 73 s (8 steps) to 3.4 min (27 steps) on 16 vCPUs (AMD EPYC), summing to 7.7 min.", "r²SCAN+rVV10 single point, 5 runs (72 atoms, spin-polarised): from 49 s (6 k-points) to 3.9 min (3×3×3 k-mesh) on 16 vCPUs, summing to 8.5 min.", "r²SCAN+rVV10 single point, 2 runs (12 atoms): 11 s (36 k-points) and 29 s (162 k-points) on 4 vCPUs (Intel Xeon).", "Together these used 4.8 vCPU-hours.", "Its runs, timed or not, include those on the perfect crystal."]}}